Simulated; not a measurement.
{"formula": "MgHgCd2Se4", "space_group": "I-42m", "property": "point defect", "of": {"defect": "Fe on Mg's site"}, "method": {"name": "r²SCAN+rVV10 supercell at one k-point, searched from several starting structures in PBEsol, corrected for its size, and set against HSE06's band edges", "program": "VASP 6.6.1, with our DFT code for the band edges and the permittivity, and pydefect 0.10.1 for the correction", "known_error": "Twenty-nine levels of Ti to Cu, nearly all in tetrahedral semiconductors, were 0.2 eV from measured ones on average, but both in gaps of over 3.5 eV were 0.8 too high; formation energies were 0.5 eV off for Schottky and Frenkel pairs, nearly all in halides, and a like calculation of neutral oxygen vacancies was 0.8 eV off."}, "notes": ["Charges from +4 to −2 were calculated, in a supercell of 48 atoms whose images lie 11.3 Å apart. There, at one k-point, VASP relaxed 31 defect structures with PBEsol, and then, with r²SCAN+rVV10, the best at each charge that the defect held. A relaxation stops, often at its first step in the second functional, once it is predicted to gain under 4 meV more in the first or 8 meV in the second, and that gain is counted. One that runs out of steps may have up to 50 meV left. The size correction (after Kumagai and Oba) uses a static permittivity of 10.7 to 11.7 by axis.", "Where Fe has a partly filled d or f shell, its levels are less sure, since r²SCAN misplaces such a shell.", "The remaining notes are on the crystal's structure and ground state.", "Without spin–orbit coupling, a narrow gap in r²SCAN+rVV10 of a compound of Sb, Te, Hg or Tl can be too wide as well as too narrow.", "With spin–orbit coupling a gap in r²SCAN+rVV10 is usually too narrow, so it needn't be nearer the real one than the gap without."], "caution": "Some of these results are doubtful; see the notes after them.", "values": {"host_band_gap_eV": 1.61, "stable_charges": [1, 0], "transition_levels": [{"charges": "+1/0", "above_valence_band_eV": 0.96, "below_conduction_band_eV": 0.65}], "formation_energy_with_fermi_level_at_valence_band_top_eV": {"+2": -0.13, "+1": -0.7, "0": 0.25, "-1": 2.38}, "formation_energy_with_fermi_level_in_mid_gap_eV": 0.1, "growth_for_these_energies": {"favours_the_defect": "most", "chemical_potentials_from_elements_at_0_K_eV": {"Fe": -0.51, "Mg": -2.69}, "in_equilibrium_with": ["the phases into which the crystal would decompose, in its place", "solid CdSe from the Materials Project", "solid HgSe from the Materials Project", "solid FeSe from the Materials Project"]}, "unpaired_electrons": {"+1": 5, "0": 4}, "capture_of_a_carrier": {"charge_before": 0, "captures": "hole", "zero_phonon_line_eV": 0.96, "relaxation_energy_eV": 0.23, "mean_phonon_energy_meV": 19, "huang_rhys_factor": 12.1, "classical_barrier_to_nonradiative_capture_eV": 0.58, "emission_peak_if_radiative_eV": 0.73, "emission_width_at_300_K_eV": 0.26}}, "structure": {"cell": {"a": 6.058, "c": 12.169}, "sites": [["Mg", "2a", 0, 0, 0], ["Hg", "2b", 0, 0, 0.5], ["Cd", "4d", 0, 0.5, 0.25], ["Se", "8i", 0.2423, 0.2423, 0.1232]], "relaxed_in": "r²SCAN+rVV10", "starting_structure": "a calculated one from the Alexandria database"}, "ground_state": {"method": "r²SCAN+rVV10", "program": "our DFT code", "energy_above_hull_meV_per_atom": 18, "magnetic_order": "none"}, "notes_on_the_results": {"notes": ["Aligned by the mean electrostatic potential, HSE06's valence-band top lies 0.28 eV below r²SCAN+rVV10's, and its conduction-band bottom 0.22 eV above r²SCAN+rVV10's, whose gap is 1.10 eV with the supercell's settings. These values leave out spin–orbit coupling, which narrows the ground state's gap by 0.10 eV. Unless it is said below, a deep level stays put while those edges move, so its depth changes by that edge's shift.", "At a charge of 0, with four unpaired electrons and 93% of the atoms' spin on one Fe, it has 4 Se at 2.45 Å, where Mg had 4 Se at 2.56 Å. At a charge of +1, with five unpaired electrons and 84% of the atoms' spin on one Fe, it has 4 Se at 2.42 Å, where Mg had 4 Se at 2.56 Å.", "These energies put the crystal 18 meV per atom above its competing phases, which is within the functional's error, so the chemical potentials are those at which those phases coexist.", "At a charge of 0 the defect can capture a hole from the valence-band top, which frees 0.96 eV. The atoms then move, by 3.5 amu^½ Å in mass-weighted distance, and give 0.23 eV to phonons, so the emission peaks at 0.73 eV. Of that relaxation, 0.12 eV is the correction for the cell's size, mostly for the ions' polarisation beyond it. The motion and its forces are only those within the cell. By the forces that set off that motion, the phonons' mean energy is 19 meV, and so the Huang–Rhys factor is 12. That makes the band 0.16 eV wide at half its height in the cold, and 0.26 eV at 300 K. The two states' parabolas cross 0.58 eV up, which is the classical barrier to capture without light. Any error in HSE06's gap passes into these energies. Stiff modes rule the phonons' mean energy, so the Huang–Rhys factor is a lower bound. This isn't the light of a transition within Fe's own d or f shells, which wasn't calculated. In our tests in GaN, this method's emission peaks were 0.15 to 0.9 eV too low.", "With the Fermi level at the valence-band top, the formation energy is 0.38 eV at a charge of +3 and 5.41 eV at −2. By these runs those charges are never stable, and in a larger cell the defect may not keep them.", "With the Fermi level less than 0.70 eV above the valence-band top its energy is below zero, so it would form until it had pushed the Fermi level back.", "At a charge of +2, where it isn't stable, the last carriers may be the band's own, which only so small a cell holds near the defect. An electron that might trap itself beside it wasn't sought. Only the nearest neighbours are listed, so longer bonds may be left out."]}, "run_times": {"this_property": ["Our DFT code, r²SCAN single point, 2 runs (8 atoms): 10 s (75 k-points) and 16 s (200 k-points) on 4 vCPUs (Intel Xeon).", "Our DFT code, r²SCAN single point with band energies, 3 runs (8 atoms, 75 k-points): from 11 s (bands at 3 k-points) to 28 s (bands at 49 k-points) on 4 vCPUs (Intel Xeon), summing to 54 s.", "Our DFT code, HSE06 single point (8 atoms, 75 k-points): 32 s on 16 vCPUs (Intel Xeon).", "Our DFT code, r²SCAN DFPT Γ-point phonons, permittivity and Born charges with their ground state (8 atoms, 5×5×5 k-mesh, 10×10×10 k-mesh for the field's response in a reduced basis): 21 min on 16 vCPUs (Intel Xeon).", "pydefect, finite-size charge corrections, 36 runs: 2 to 3 s each on 4 vCPUs (AMD EPYC), summing to 75 s.", "Its runs, timed or not, include those on the perfect crystal, and any on an element, but not those behind its hull of competing phases."]}}